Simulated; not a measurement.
{"formula": "Mn3TeO8", "space_group": "C2/m", "property": "effective masses", "method": {"name": "r²SCAN+U+rVV10 without spin–orbit coupling or phonons, as the bare bands' conductivity masses, averaged over each edge's carriers at 300 K", "program": "The DFT code and BoltzTraP2 26.3.1", "known_error": "We have no test on magnets, whose masses depend strongly on the functional and the U."}, "notes": ["A carrier's mass is the harmonic mean over directions.", "The distance to the next band is the least at one k-point, among the states within 0.1 eV of the edge.", "The masses are averaged over magnetic domains.", "The moments are held in their order, which a real crystal may have lost at 300 K. Another order, even of nearly the same energy, can halve or double a heavy mass.", "Values are capped at 50 mₑ. A heavier mass is only rough, and the interpolation's noise can make it far too light.", "These masses can depend strongly on the U, and with the same U two codes differed by a quarter in one of our tests. Real carriers in such a crystal may hop as small polarons, which are left out.", "The remaining notes are on the crystal's structure and ground state.", "In our tests on oxides, the gap in r²SCAN with a U missed measured ones by 0.5 eV on average, and was about as often too wide as too narrow.", "r²SCAN+U+rVV10 can choose the wrong magnetic order, or give one to a crystal that really has none."], "caution": "Some of these results are doubtful; see the notes after them.", "structure": {"cell": {"a": 9.353, "b": 5.828, "c": 4.683, "beta": 95.03}, "sites": [["Mn", "2a", 0, 0, 0], ["Mn", "4f", 0.25, 0.25, 0.5], ["Te", "2b", 0, 0.5, 0], ["O", "4i", 0.1522, 0, 0.3024], ["O", "4i", 0.3485, 0, 0.6943], ["O", "8j", 0.0906, 0.2498, 0.8194]], "relaxed_in": "r²SCAN+U+rVV10 (U = 1.7 eV on Mn)", "starting_structure": "a calculated one from the Materials Project"}, "values": {"electron_mass_mₑ": 1.5, "electron_masses_by_direction_mₑ": {"at 20° from [101]": 0.67, "along b": 1.9, "at 16° from [10−1]": "over 50"}, "electron_density_of_states_mass_mₑ": 2.8, "effective_density_of_conduction_states_at_300_K_per_cm3": 1.2e+20, "distance_to_the_next_conduction_band_of_its_spin_eV": 0.24, "hole_mass_mₑ": 1.3, "hole_masses_by_direction_mₑ": {"at 18° from [10−1]": 0.66, "along b": 1.7, "at 19° from [101]": 7.3}, "hole_density_of_states_mass_mₑ": 1.9, "effective_density_of_valence_states_at_300_K_per_cm3": 6.8e+19, "distance_to_the_next_valence_band_of_its_spin_eV": 0.33}, "ground_state": {"method": "r²SCAN+U+rVV10", "program": "dft", "energy_above_hull_meV_per_atom": 1, "magnetic_order": "antiferromagnetic", "kind_of_order_is_decided_in_this_method": false}, "notes_on_the_results": {"notes": ["Electrons: 0.67 mₑ at 20° from [101], 1.95 along b and 58 at 16° from [10−1], with a harmonic mean of 1.48. Their density-of-states mass, with all bands and valleys, is 2.82 mₑ. At the edge's own wavevector, the next band of its spin lies 0.29 eV higher. Among the states within 0.1 eV of the edge, that vertical distance falls to about 0.24 eV.", "The gap of these bands, 0.98 eV, is well under HSE06's, 2.17, but HSE06 can overstate the gaps of such compounds, so either may be the nearer.", "The magnetic cell is twice as large as the crystal's primitive cell. That folds the bands, so the next band can be the same one, brought from another wavevector.", "The remaining notes are on the crystal's structure and ground state.", "The crystal's relaxation moved far from the starting structure.", "The crystal's strongest bonds, judged by their lengths, formed layers before its relaxation, and now form a three-dimensional network.", "The magnetic order is undecided, since the lowest states are too close to rank with confidence.", "The gap depends on the order: in r²SCAN+U+rVV10 and on the same k-points, another state, with a net moment of 3.0 μB per formula unit, has a gap that is 0.10 eV narrower.", "In its magnetic order, a distortion strains the crystal by up to 0.3%, which is averaged out in the structure that is given."]}, "run_times": {"this_property": ["r²SCAN+U+rVV10 single point with band energies, 5 runs (24 atoms, 384 k-points, spin-polarised): from 46 s (bands at 320 k-points) to 3.5 min (bands at 304 k-points) on 16 vCPUs, summing to 9.5 min.", "BoltzTraP2, band interpolation and Boltzmann transport (24 atoms, 8 bands, 649 irreducible k-points): 12 s on 4 vCPUs (Intel Xeon).", "Together these used 2.5 vCPU-hours."]}}